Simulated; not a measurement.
{"formula": "Ba2YScS5", "space_group": "Cmc2_1", "property": "dielectric response", "method": {"name": "r²SCAN perturbation theory for the field, and r²SCAN+rVV10 finite displacements for the vibrations, at 0 K", "program": "dft", "known_error": "In our tests against measurements, in r²SCAN, electronic permittivities over 5, in transition metals' compounds, were typically 16% too high (12 crystals), and static ones under 20 in those compounds were 13% off (10, mostly measured at room temperature)."}, "notes": ["The indices and the reflectance, at normal incidence, hold well below the gap and above the vibrations, and the polarisability is by Clausius and Mossotti's relation. A single permittivity is a mean over directions, and the single index and the reflectance follow from the mean electronic permittivity. The principal indices are listed lowest first, and the birefringence is their spread.", "Tensors have x along a and y in the plane of a and b, and a Born tensor is that of the atom at its site's listed position, with a row for each direction of the field. An element's sites are numbered in the structure's order.", "The listed frequencies are harmonic, at Γ and transverse, with each degenerate set given once. Stability away from Γ wasn't calculated.", "The static permittivity is for a cell that keeps its shape, so it leaves out any part from a piezoelectric strain.", "The remaining notes are on the crystal's structure and ground state.", "The gap in r²SCAN+rVV10 is typically 20 to 30% too narrow, by our tests."], "values": {"static_permittivity": 14.5, "electronic_permittivity": 5.44, "ionic_permittivity": 9.04, "refractive_index": 2.33, "principal_refractive_indices": [2.279, 2.326, 2.388], "birefringence": 0.11, "reflectance_below_the_gap": 0.16, "electronic_polarisability_Å3_per_formula_unit": 33.3, "static_permittivity_tensor": [[13.5, 0, 0], [0, 17.0, 0], [0, 0, 12.9]], "electronic_permittivity_tensor": [[5.41, 0, 0], [0, 5.7, 0], [0, 0, 5.19]], "born_charges_e": [{"site": "Ba1", "mean": 2.64, "tensor": [[2.4, 0, 0], [0, 2.62, 0.14], [0, 0.32, 2.9]]}, {"site": "Ba2", "mean": 2.67, "tensor": [[2.71, 0, 0], [0, 2.61, 0.02], [0, 0.21, 2.69]]}, {"site": "Y", "mean": 3.77, "tensor": [[4.46, 0, 0], [0, 4.12, -0.2], [0, -0.14, 2.73]]}, {"site": "Sc", "mean": 3.25, "tensor": [[3.02, 0, 0], [0, 3.84, -0.01], [0, 0.12, 2.9]]}, {"site": "S1", "mean": -2.31, "tensor": [[-2.84, 0, 0], [0, -2.45, 0.01], [0, 0.04, -1.63]]}, {"site": "S2", "mean": -2.63, "tensor": [[-3.25, 0, 0], [0, -2.02, 0.04], [0, 0.01, -2.61]]}, {"site": "S3", "mean": -2.51, "tensor": [[-2.67, 0, 0], [0, -2.69, 0.06], [0, -0.03, -2.18]]}, {"site": "S4", "mean": -2.59, "tensor": [[-1.84, 0, 0], [0, -3.77, -0.17], [0, -0.33, -2.15]]}, {"site": "S5", "mean": -2.3, "tensor": [[-1.99, 0, 0], [0, -2.28, -0.01], [0, 0.1, -2.64]]}], "infrared_active_frequencies_cm-1": [59, 66, 69, 69, 74, 85, 88, 94, 102, 107, 113, 123, 125, 130, 134, 157, 171, 174, 178, 183, 184, 191, 195, 198, 205, 205, 213, 219, 227, 234, 235, 250, 250, 266, 269, 272, 286, 291, 292, 358, 375, 408], "permittivity_that_each_adds": [0.22, 0.14, 0.0, 0.01, 0.11, 0.01, 0.03, 0.0, 0.01, 0.95, 0.13, 0.49, 0.0, 0.17, 0.76, 0.22, 0.17, 0.8, 0.03, 0.19, 0.01, 0.98, 0.01, 1.04, 0.0, 0.94, 0.38, 0.55, 0.03, 0.01, 0.04, 0.0, 0.0, 0.0, 0.1, 0.02, 0.01, 0.01, 0.0, 0.24, 0.19, 0.01], "other_optical_frequencies_cm-1": [51, 68, 79, 124, 159, 184, 196, 212, 358], "highest_polar_longitudinal_frequency_cm-1": 409}, "structure": {"cell": {"a": 4.187, "b": 17.012, "c": 13.14}, "sites": [["Ba", "4a", 0, 0.1066, 0], ["Ba", "4a", 0, 0.1425, 0.3844], ["Y", "4a", 0, 0.2121, 0.673], ["Sc", "4a", 0, 0.4736, 0.2348], ["S", "4a", 0, 0.0517, 0.64], ["S", "4a", 0, 0.2832, 0.0375], ["S", "4a", 0, 0.3234, 0.3059], ["S", "4a", 0, 0.3726, 0.6905], ["S", "4a", 0, 0.4899, 0.9119]], "relaxed_in": "r²SCAN+rVV10", "starting_structure": "a calculated one from the Alexandria database"}, "ground_state": {"method": "r²SCAN+rVV10", "program": "dft", "energy_above_hull_meV_per_atom": 56, "magnetic_order": "none"}, "notes_on_the_results": {"notes": ["Of the 9.04 that the ions add to the mean permittivity, 1.04 comes from the vibration at 198 cm⁻¹ (kinetic energy 86% S), 0.98 from that at 191 cm⁻¹ (71% S and 21% Y) and 0.95 from that at 107 cm⁻¹ (35% S, 33% Ba, 20% Sc and 12% Y). The lowest vibration that adds 0.1 or more is at 59 cm⁻¹ (42% Ba, 25% S, 19% Y and 14% Sc), and adds 0.22. The polar vibrations' mean frequency, weighted by what each adds and taken over inverse squares, is 141 cm⁻¹.", "The lowest optical vibration's kinetic energy is 73% Ba and 17% S, and the highest one's 51% Sc and 48% S."]}, "run_times": {"this_property": ["r²SCAN+rVV10 finite-difference Γ-point phonons with their ground state (18 atoms, 40 k-points): 6.0 min on 16 vCPUs (Intel Xeon).", "r²SCAN DFPT permittivity and Born charges with their ground state (18 atoms, 40 k-points, further k-points of its own for the field's response): 17 s on 16 vCPUs (AMD EPYC).", "Together these used 1.7 vCPU-hours."]}}